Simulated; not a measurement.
{"formula": "Sr2Ga2O5", "space_group": "Pbca", "property": "lattice thermal conductivity", "of": {"temperature_K": 600}, "method": {"name": "the phonons' Boltzmann equation with three-phonon, four-phonon and isotope scattering, and wave-like tunnelling between branches, on forces from r²SCAN", "program": "The DFT code, phono3py 4.13 and FourPhonon 1.3, with our own scripts for the force constants", "known_error": "In our test of r²SCAN near 300 K on 7 crystals with such strongly damped phonons, it was typically a factor of 1.4 from the measured value, and mostly too low."}, "notes": ["The conductivity is a mean over directions, for the perfect lattice as it is at 0 K, whether or not that survives to this temperature.", "The force constants were fitted to the forces in 36 randomly displaced supercells, with Born charges found by perturbation theory with r²SCAN.", "The strongest bonds set the cubic forces' share, which says little of a loosely held atom.", "The carriers' medians are weighted by the heat that each mode carries, and that of the free path needn't be the product of the other two. These medians follow whichever modes still carry the heat, so more scattering can raise them.", "Branches are counted from the lowest at each wavevector.", "The phonons' mesh has 75 wavevectors, and a listed mode's share of the heat is that of all its equivalent wavevectors together. The modes nearest Γ also stand for the longer waves that the mesh misses, so their shares, and those of the lowest frequencies, depend on the mesh. The four-phonon rates are sampled at random, so the lifetime and share of a mode that is scattered mostly that way can be far off.", "Tunnelling between branches is in the conductivity, and is left out of the shares of the heat and of the medians.", "An element's sites are numbered in the order in which the structure lists them.", "Wavevectors q are in the reciprocal axes of the conventional cell.", "The remaining notes are on the crystal's structure and ground state.", "The measured crystal that matches it was made under high pressure, and may be only metastable at normal pressure.", "The gap in r²SCAN is typically 20 to 30% too narrow, by our tests."], "caution": "Some of these results are doubtful; see the notes after them.", "values": {"conductivity_W_per_m_K": 1.5, "conductivity_by_axis_W_per_m_K": {"a": 1.4, "b": 1.2, "c": 1.8}, "isotopically_pure_conductivity_W_per_m_K": 1.5, "conductivity_in_100_nm_grains_W_per_m_K": 1.3, "conductivity_by_axis_within_one_100_nm_grain_W_per_m_K": {"a": 1.2, "b": 1.1, "c": 1.5}, "frequency_below_which_heat_is_carried_in_100_nm_grains_cm-1": {"50%": 46, "90%": 181}, "percent_of_heat_by_the_lowest_three_branches_in_100_nm_grains": 72, "lattice_thermal_diffusivity_mm2_per_s": 0.54, "isochoric_heat_capacity_MJ_per_m3_K": 2.71, "heat_carriers": {"median_free_path_nm": 18, "median_speed_km_per_s": 3.1, "median_lifetime_ps": 5.8, "percent_of_heat_capacity_that_carries_half_the_heat": 0.22}, "frequency_below_which_heat_is_carried_cm-1": {"50%": 41, "90%": 139}, "percent_of_heat_by_frequency_cm-1": {"0 to 50": 68, "50 to 100": 18, "100 to 150": 5, "150 to 200": 2, "200 to 250": 1, "250 to 300": 1, "over 300": 5}, "percent_of_heat_by_branch": {"1": 21, "2": 45, "3": 13, "4": 1, "5": 1, "6": 0, "7 to 216": 18}, "modes_that_carry_the_most_heat": [{"branch": 2, "at": "q = (1/5, 0, 0)", "equivalent_wavevectors": 2, "frequency_cm-1": 25, "speed_km_per_s": 3.5, "lifetime_ps": 45, "percent_of_heat": 11.1}, {"branch": 2, "at": "q = (0, 0, 1/5)", "equivalent_wavevectors": 2, "frequency_cm-1": 24, "speed_km_per_s": 3.6, "lifetime_ps": 40, "percent_of_heat": 9.8}, {"branch": 2, "at": "q = (1/5, 1/3, 1/5)", "equivalent_wavevectors": 8, "frequency_cm-1": 41, "speed_km_per_s": 2.8, "lifetime_ps": 8.0, "percent_of_heat": 5.2}, {"branch": 3, "at": "q = (1/5, 0, 1/5)", "equivalent_wavevectors": 4, "frequency_cm-1": 54, "speed_km_per_s": 5.1, "lifetime_ps": 5.0, "percent_of_heat": 4.8}, {"branch": 3, "at": "q = (0, 0, 1/5)", "equivalent_wavevectors": 2, "frequency_cm-1": 36, "speed_km_per_s": 5.2, "lifetime_ps": 8.7, "percent_of_heat": 4.4}, {"branch": 1, "at": "q = (0, 0, 1/5)", "equivalent_wavevectors": 2, "frequency_cm-1": 23, "speed_km_per_s": 3.3, "lifetime_ps": 18, "percent_of_heat": 3.6}, {"branch": 2, "at": "q = (1/5, 1/3, 0)", "equivalent_wavevectors": 4, "frequency_cm-1": 42, "speed_km_per_s": 3.2, "lifetime_ps": 7.2, "percent_of_heat": 3.6}, {"branch": 1, "at": "q = (0, 1/3, 1/5)", "equivalent_wavevectors": 4, "frequency_cm-1": 35, "speed_km_per_s": 2.9, "lifetime_ps": 5.9, "percent_of_heat": 2.6}], "heat_capacity_weighted_anharmonic_linewidth_percent_of_frequency": 7.0, "cubic_forces_at_classical_thermal_displacements_percent_of_harmonic": 25, "four_phonon_percent_of_heat_carrying_phonons_scattering": 20, "tunnelling_percent_of_conductivity": 45}, "structure": {"cell": {"a": 9.647, "b": 10.71, "c": 9.982}, "sites": [["Sr", "8c", 0.0061, 0.2489, 0.0056], ["Sr", "8c", 0.2487, 0.2275, 0.2458], ["Ga", "8c", 0.0378, 0.0303, 0.7361], ["Ga", "8c", 0.2329, 0.5046, 0.9659], ["O", "8c", 0.0106, 0.6925, 0.7334], ["O", "8c", 0.0903, 0.0617, 0.3588], ["O", "8c", 0.1086, 0.5606, 0.3808], ["O", "8c", 0.1927, 0.068, 0.628], ["O", "8c", 0.2434, 0.6742, 0.9869]], "relaxed_in": "r²SCAN", "starting_structure": "a measured one from the Crystallography Open Database"}, "ground_state": {"method": "r²SCAN", "program": "dft", "energy_above_hull_meV_per_atom": 0, "magnetic_order": "none"}, "notes_on_the_results": {"notes": ["The conductivity would be 17% higher without four-phonon scattering, and unchanged in the relaxation-time approximation.", "Our own correction for the longest sound waves, which phono3py's mesh samples poorly, gives 10% of the conductivity.", "The grains' walls are taken to scatter every phonon. The conductivity in grains includes 0.67 W/(m K) of tunnelling, which was calculated again with the walls' scattering added to the modes' widths. The values by axis within one grain include tunnelling.", "Tunnelling isn't calculated again for the mean values without four-phonon scattering and with one isotope of each element, but is held at 0.67 W/(m K).", "By the fitted force constants, the lowest optical mode at Γ is 51 cm⁻¹, with 63% of its kinetic energy on Sr (59% on Sr1), 19% on Ga (15% on Ga1) and 18% on O; and the lowest mode of the waves that double the cell, at q = (0, 1/2, 0), is 44 cm⁻¹, moving the atoms mostly along a, with 46% of its kinetic energy on Sr (24% on Sr1 and 22% on Sr2), 33% on Ga (17% on Ga2 and 16% on Ga1) and 20% on O. A mode can be low because its atoms are heavy, so these shares needn't show which atom is held most loosely.", "At 600 K its phonons are strongly damped. Heat then also shifts their frequencies, which is left out, and can change the value by a third or more.", "A separate calculation of its harmonic spectrum, by frozen waves, found no imaginary mode at its own wavevectors."]}, "run_times": {"this_property": ["Drawing of randomly displaced supercells: 10 s on 4 vCPUs (AMD EPYC).", "r²SCAN single point, 40 runs: from 18 s (216 atoms, 1 k-point) to 2.0 min (360 atoms, 2 k-points) on 16 vCPUs (AMD EPYC), summing to 37 min.", "r²SCAN DFPT permittivity and Born charges with their ground state (72 atoms, 3×3×3 k-mesh, further k-points of its own for the field's response): 1.7 min on 16 vCPUs (AMD EPYC).", "phono3py and FourPhonon, phonon Boltzmann transport with three-phonon scattering and randomly sampled four-phonon processes, after a fit of force constants to given forces (72 atoms, 75 three-phonon q-points): 29 min on 16 vCPUs (AMD EPYC).", "Together these used 18 vCPU-hours."]}}